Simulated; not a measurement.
{"molecule": "Ru(OH)3", "what": "How trihydroxoruthenium ionises, takes up an electron and breaks into ions, in the gas", "formula": "H3O3Ru", "ligands": {"OH": "hydroxo"}, "about": "Each species is calculated as one molecule in vacuum, in its lowest form found. Molecules are chosen to fill series, and some have never been made.", "series": ["The ions of M(OH)3, in the gas", "The ions of RuX3, in the gas", "The ions of RuF₃₋ₙ(OH)ₙ, in the gas", "The ions of RuCl₃₋ₙ(OH)ₙ, in the gas", "The ions of Ru(OH)ₙ, in the gas", "Ions by the loss of OH from M(OH)3, in the gas", "Ions by the loss of X from RuX3, in the gas", "Ions by the loss of OH from Ru(OH)ₙ, in the gas"], "method": {"program": "PySCF 2.15.1, with density fitting. Our own code converges most of its orbitals, by direct minimisation, moves the atoms, and does some of its sums in a faster order.", "structures": "Relaxed in ωB97X-D3(BJ) and def2-TZVP (def2-SVP on C and H past 12 atoms), with core potentials beyond Kr, and with diffuse s and p functions for an anion. Differences of its forces gave the harmonic vibrations. Hirshfeld's charges and spins rest on spherical, spin-restricted Hartree–Fock atoms in their ground configurations, with fractional fillings.", "search": "A neutral's shapes, conformers and spins were searched with the learned potential OrbMol-v2, and then with DFT. Each ion was relaxed in its likely spins, first in def2-SVP, from the neutral's structure, from forms that the potential proposed and, with up to 8 atoms, from stretched and bent ones. It's the lowest form that any start reached, even if its bonds changed. Other isomers weren't searched for, and may lie lower.", "energies": "Differences of single points on those structures, with all electrons and scalar relativity (X2C), in x2c-TZVPPall with diffuse s, p and d functions (on H, x2c-TZVPall with a diffuse s). Each electronic state is the lowest found in ωB97X-D3(BJ), and the other methods start from it. Open shells are unrestricted, and so is a singlet where that was found to lower it. The main method is ωB97M-V, whose VV10 term is added after convergence, and B2GP-PLYP is a double hybrid. Each species has the spin that is lowest in ωB97M-V, unless all three other functionals put another lower. PBE0, and r²SCAN more so, tend to spread a hole or an extra electron too widely, which makes such ions too stable. An anion counts only if it holds its electron, in ωB97M-V and at its own structure, since the energy of one that doesn't depends on the basis.", "CCSD(T)": "On BHandHLYP's determinant of the same state, in x2c-QZVPPall with diffuse s to f functions (on H, x2c-TZVPPall with diffuse s and p). The empty orbitals are cut to the natural ones with fillings over about 10⁻⁴, and MP2 adds the rest. The valence is correlated, with the outer core of groups 1 to 12 and the filled d shell of groups 13 and 14. It isn't extrapolated to a complete basis.", "shared_terms": "Every method's value includes the same spin–orbit shift, from two-component X2C with Boettger's screening, in a split-valence basis, with 30% exact and 70% non-collinear Slater exchange, whose spin part is scaled where a transition metal's spin would otherwise change. In tests that scaling itself lowered a state by up to 0.14 eV (2% of an ionisation energy), and which states had it isn't recorded. The shift can also miss much of a degenerate level's lowering, which matters most in small radicals of heavy metals. Adiabatic values and thresholds are for 0 K, with the same unscaled zero-point energies. Vertical ones have none. An affinity is positive where the anion lies below the neutral.", "neutrals_whose_search_was_refined_in_PBE0-D3(BJ)_in_dft": ["OH"]}, "checks_against_measurements": ["On 24 measured vertical ionisation energies of transition metals' compounds (d⁰ and d¹⁰ halides and oxides, metallocenes and two carbonyls), ωB97M-V is off by a mean of 0.22 eV (2.3%), which passes the limit of 5% that was set beforehand, as do its trends. It had no case like this one, so this counts as unchecked.", "On 23 measured adiabatic ionisation energies of transition metals' compounds (small oxides, carbonyls, Cp compounds and three monofluorides), ωB97M-V is off by a mean of 0.22 eV (2.9%), which passes the limit of 5% that was set beforehand, as do its trends. It had no case like this one, so this counts as unchecked.", "On 36 measured adiabatic electron affinities of transition metals' compounds (mostly oxides and carbonyls, with only two halides), ωB97M-V is off by a mean of 0.20 eV (9.8%), which passes the limit of 12% that was set beforehand, as do its trends. It had no case like this one, so this counts as unchecked.", "On 14 measured vertical detachment energies (two thirds of them of metal halides' closed-shell anions), ωB97M-V is off by a mean of 0.13 eV (2.7%), but that is too few to judge. It gave no value for 1 more. Its mean signed error is -2.0%, and its largest is 0.22 eV. Its differences between related molecules are 17% off, and 5 of the 5 that are clearly not zero have the right sign. The other methods' mean errors are PBE0-D3(BJ) 11.1% on 14, r²SCAN-D4 15.0% on 14, B2GP-PLYP-D3(BJ) 5.4% on 14, CCSD(T) 1.2% on 14.", "On 16 measured thresholds of dissociative ionisation (of halomethanes, three hydrides and three carbonyls), ωB97M-V is off by a mean of 0.25 eV (2.1%), which passes the limit of 3% that was set beforehand, as do its trends. It had no case like this one, so this counts as unchecked.", "Vertical affinities and the other thresholds have no check of their own."], "check_of_the_search": "120 of these molecules, of up to 25 atoms, were drawn at random and calculated again from other starts, with twice the search. Of 63 main-group ones, 59 kept their ionisation energies and adiabatic affinity within 0.05 eV (about 0.5% of an ionisation energy), and in 1 a value changed by over 0.2 eV or only one search found the ion. Of 57 with a transition metal, 54 kept their ionisation energies and adiabatic affinity within 0.05 eV (about 0.5% of an ionisation energy), and in none a value changed by over 0.2 eV or only one search found the ion.", "check_in_a_second_code": "Psi4 1.11 repeated ωB97M-V's single points for 56 small molecules drawn at random, from its own first guess and with no search for the electronic state. Of 99 adiabatic ionisation energies and affinities, 88 agree within 0.02 eV (about 0.2% of an ionisation energy, or 1% of an affinity), and 9 differ by over 0.1 eV. In 8 of those Psi4's total energies are the higher, as they would be if it stopped in a higher state. The median difference is 0.3 meV. ", "doubts": ["Some of these results are doubtful; see the notes after them."], "ionisation": {"vertical_ionisation_energy": {"eV": {"ωB97M-V": 8.93, "PBE0-D3(BJ)": 8.68, "r²SCAN-D4": 8.36, "B2GP-PLYP-D3(BJ)": 8.62, "CCSD(T)": 8.72}, "agreement": "They agree on its sign, and span 0.57 eV (6% of ωB97M-V's).", "of_which_eV": {"spin–orbit": 0.0}}, "adiabatic_ionisation_energy": {"eV": {"ωB97M-V": 8.6, "PBE0-D3(BJ)": 8.39, "r²SCAN-D4": 8.15, "B2GP-PLYP-D3(BJ)": 8.39, "CCSD(T)": 8.5}, "agreement": "They agree on its sign, and span 0.45 eV (5% of ωB97M-V's).", "of_which_eV": {"zero-point": -0.06, "spin–orbit": 0.01}}, "the_ion's_relaxation_from_the_neutral's_structure_in_ωB97M-V_eV": -0.29, "the_orbital_that_is_emptied_in_ωB97M-V": {"percent_on": {"Ru 4d": 85, "O 2p": 10}, "rms_radius_Å": 1.2, "without_that_electron_it_is_a": "triplet"}}, "attachment": {"vertical_electron_affinity": {"eV": {"ωB97M-V": 1.16, "PBE0-D3(BJ)": 1.07, "r²SCAN-D4": 1.02, "B2GP-PLYP-D3(BJ)": 1.27, "CCSD(T)": 1.35}, "agreement": "They agree on its sign, and span 0.33 eV (28% of ωB97M-V's).", "of_which_eV": {"spin–orbit": -0.02}}, "adiabatic_electron_affinity": {"eV": {"ωB97M-V": 1.37, "PBE0-D3(BJ)": 1.25, "r²SCAN-D4": 1.23, "B2GP-PLYP-D3(BJ)": 1.44, "CCSD(T)": 1.55}, "agreement": "They agree on its sign, and span 0.32 eV (23% of ωB97M-V's).", "of_which_eV": {"zero-point": 0.05, "spin–orbit": -0.02}}, "anion's_vertical_detachment_energy": {"eV": {"ωB97M-V": 1.45, "PBE0-D3(BJ)": 1.34, "r²SCAN-D4": 1.29, "B2GP-PLYP-D3(BJ)": 1.5, "CCSD(T)": 1.61}, "agreement": "They agree on its sign, and span 0.32 eV (22% of ωB97M-V's).", "of_which_eV": {"spin–orbit": -0.03}}, "the_ion's_relaxation_from_the_neutral's_structure_in_ωB97M-V_eV": -0.16, "the_extra_electron's_orbital_in_the_relaxed_anion_in_ωB97M-V": {"percent_on": {"Ru 4d": 68, "Ru 5s": 26}, "rms_radius_Å": 1.5, "without_that_electron_it_is_a": "doublet"}}, "breaking": {"a_threshold_is": "The least energy that an electron has to bring, for two parts at rest in their lowest forms. An ion can appear later than that, since no barrier or rate of breaking is calculated, and attachment happens only at the molecule's resonances, which aren't calculated either. A negative threshold means that the step gives out energy. To break a bond into neutrals or an ion pair, an electron usually has to excite the molecule first, which can take several eV more than the energy given. Only the breaks that are listed were calculated, and another, such as one within a ligand or the loss of H2 or HX, may need less.", "breaks": [{"parts": [{"species": "Ru(OH)2", "name": "dihydroxoruthenium", "spins": {"Ru(OH)2": "quintet", "Ru(OH)2⁺": "quartet", "Ru(OH)2⁻": "quartet"}, "in_ωB97M-V_eV": {"adiabatic ionisation energy": 8.68, "adiabatic electron affinity": 1.57}}, {"species": "OH", "name": "hydroxyl radical", "spins": {"OH": "doublet", "OH⁺": "triplet", "OH⁻": "singlet"}, "in_ωB97M-V_eV": {"adiabatic ionisation energy": 12.98, "adiabatic electron affinity": 1.7}}], "thresholds": [{"bond dissociation energy at 0 K": "Ru(OH)3 → Ru(OH)2 + OH", "eV": {"ωB97M-V": 3.04, "PBE0-D3(BJ)": 2.97, "r²SCAN-D4": 3.2, "B2GP-PLYP-D3(BJ)": 3.04, "CCSD(T)": 3.02}, "agreement": "They agree on its sign, and span 0.23 eV (8% of ωB97M-V's).", "of_which_eV": {"zero-point": -0.26, "spin–orbit": 0.0}}, {"dissociative ionisation": "e⁻ + Ru(OH)3 → Ru(OH)2⁺ + OH + 2 e⁻", "eV": {"ωB97M-V": 11.72, "PBE0-D3(BJ)": 11.58, "r²SCAN-D4": 11.63, "B2GP-PLYP-D3(BJ)": 11.67, "CCSD(T)": 11.76}, "agreement": "They agree on its sign, and span 0.18 eV (2% of ωB97M-V's).", "of_which_eV": {"zero-point": -0.22, "spin–orbit": -0.01}, "dissociation_energy_of_Ru(OH)3⁺_into_these_in_ωB97M-V_eV": 3.11}, {"dissociative ionisation": "e⁻ + Ru(OH)3 → Ru(OH)2 + OH⁺ + 2 e⁻", "eV": {"ωB97M-V": 16.02, "PBE0-D3(BJ)": 15.92, "r²SCAN-D4": 16.19, "B2GP-PLYP-D3(BJ)": 15.97, "CCSD(T)": 15.94}, "agreement": "They agree on its sign, and span 0.27 eV (2% of ωB97M-V's).", "of_which_eV": {"zero-point": -0.3, "spin–orbit": 0.0}, "dissociation_energy_of_Ru(OH)3⁺_into_these_in_ωB97M-V_eV": 7.41}, {"dissociative attachment": "e⁻ + Ru(OH)3 → Ru(OH)2⁻ + OH", "eV": {"ωB97M-V": 1.47, "PBE0-D3(BJ)": 1.58, "r²SCAN-D4": 1.74, "B2GP-PLYP-D3(BJ)": 1.46, "CCSD(T)": 1.38}, "agreement": "They agree on its sign, and span 0.36 eV (24% of ωB97M-V's).", "of_which_eV": {"zero-point": -0.28, "spin–orbit": -0.01}, "dissociation_energy_of_Ru(OH)3⁻_into_these_in_ωB97M-V_eV": 2.84}, {"dissociative attachment": "e⁻ + Ru(OH)3 → Ru(OH)2 + OH⁻", "eV": {"ωB97M-V": 1.34, "PBE0-D3(BJ)": 1.39, "r²SCAN-D4": 1.58, "B2GP-PLYP-D3(BJ)": 1.3, "CCSD(T)": 1.24}, "agreement": "They agree on its sign, and span 0.34 eV (25% of ωB97M-V's).", "of_which_eV": {"zero-point": -0.26, "spin–orbit": 0.0}, "dissociation_energy_of_Ru(OH)3⁻_into_these_in_ωB97M-V_eV": 2.7}, {"ion pair": "e⁻ + Ru(OH)3 → Ru(OH)2⁺ + OH⁻ + e⁻", "eV": {"ωB97M-V": 10.01, "PBE0-D3(BJ)": 10.0, "r²SCAN-D4": 10.01, "B2GP-PLYP-D3(BJ)": 9.93, "CCSD(T)": 9.98}, "agreement": "They agree on its sign, and span 0.08 eV (1% of ωB97M-V's).", "of_which_eV": {"zero-point": -0.22, "spin–orbit": -0.01}}]}], "notes": ["In ωB97M-V the lowest dissociative ionisation here is e⁻ + Ru(OH)3 → Ru(OH)2⁺ + OH + 2 e⁻, at 11.72 eV. It's the lowest in the other methods too.", "In ωB97M-V the lowest dissociative attachment here is e⁻ + Ru(OH)3 → Ru(OH)2 + OH⁻, at 1.34 eV. It's the lowest in the other methods too."]}, "structures": [{"species": "Ru(OH)3", "spin": "doublet", "⟨S²⟩_in_ωB97M-V": 0.75, "spins_relaxed": ["doublet", "quartet", "sextet"], "electronic_energies_of_other_low_spins_over_this_one_eV": {"quartet": {"ωB97M-V": 0.45, "PBE0-D3(BJ)": 0.37, "r²SCAN-D4": 0.36, "B2GP-PLYP-D3(BJ)": 0.44}}, "starts_relaxed": {"by the learned potential": 74, "by DFT": 17}, "in_ωB97X-D3(BJ)": {"parts": [{"part": "Ru", "count": 1, "Hirshfeld_charge_e": 0.58, "Hirshfeld_spin": 0.95}, {"part": "OH", "count": 3, "distances_Å": {"Ru–O": 1.841}, "Hirshfeld_charge_e": -0.19, "Hirshfeld_spin": 0.03}], "angles_degrees": {"O–Ru–O": [120]}, "zero_point_energy_eV": 1.158, "harmonic_wavenumbers_cm⁻¹": "190 190 202 541 603 638 707 712 718 895 907 943 3801 3809 3820", "atoms_Å": "Ru 0.000 0.000 0.000; O 1.269 1.094 -0.764; H 2.056 0.640 -1.087; O 0.061 -0.368 1.805; H -0.373 0.292 2.360; O -1.329 -0.744 -1.038; H -2.098 -0.176 -1.168"}}, {"species": "Ru(OH)3⁺", "spin": "triplet", "⟨S²⟩_in_ωB97M-V": 2.01, "spins_relaxed": ["singlet", "triplet", "quintet"], "electronic_energies_of_other_low_spins_over_this_one_eV": {"singlet": {"ωB97M-V": 0.29, "PBE0-D3(BJ)": 0.29, "r²SCAN-D4": 0.25, "B2GP-PLYP-D3(BJ)": 0.35, "note": "This is a mixture of spins (⟨S²⟩ is 0.92 in ωB97M-V), so the pure singlet's gap may differ much. It's probably about twice as large."}}, "starts_relaxed": {"by the learned potential": 84, "by DFT": 19}, "in_ωB97X-D3(BJ)": {"parts": [{"part": "Ru", "count": 1, "Hirshfeld_charge_e": 0.96, "Hirshfeld_spin": 1.61}, {"part": "OH", "count": 1, "distances_Å": {"Ru–O": 1.785}, "Hirshfeld_charge_e": 0.0, "Hirshfeld_spin": 0.1}, {"part": "OH", "count": 2, "distances_Å": {"Ru–O": 1.771}, "Hirshfeld_charge_e": 0.02, "Hirshfeld_spin": 0.14}], "angles_degrees": {"O–Ru–O": [117, 126]}, "zero_point_energy_eV": 1.102, "harmonic_wavenumbers_cm⁻¹": "165 174 183 385 432 527 657 740 783 822 832 853 3733 3734 3751", "atoms_Å": "Ru 0.000 0.000 0.000; O 1.230 1.061 -0.740; H 2.070 0.730 -1.100; O 0.095 -0.217 1.755; H -0.267 0.353 2.455; O -1.288 -0.594 -1.061; H -2.121 -0.156 -1.306"}}, {"species": "Ru(OH)3⁻", "spin": "singlet", "spins_relaxed": ["singlet", "triplet", "quintet"], "electronic_energies_of_other_low_spins_over_this_one_eV": {"triplet": {"ωB97M-V": 0.01, "PBE0-D3(BJ)": 0.05, "r²SCAN-D4": 0.05, "B2GP-PLYP-D3(BJ)": 0.18}, "quintet": {"ωB97M-V": 0.25, "PBE0-D3(BJ)": 0.28, "r²SCAN-D4": 0.34, "B2GP-PLYP-D3(BJ)": 0.36}}, "starts_relaxed": {"by the learned potential": 84, "by DFT": 19}, "in_ωB97X-D3(BJ)": {"parts": [{"part": "Ru", "count": 1, "Hirshfeld_charge_e": 0.05}, {"part": "OH", "count": 3, "distances_Å": {"Ru–O": 1.882}, "Hirshfeld_charge_e": -0.35}], "angles_degrees": {"O–Ru–O": [120]}, "zero_point_energy_eV": 1.111, "harmonic_wavenumbers_cm⁻¹": "155 178 180 522 604 604 615 644 645 822 839 840 3758 3758 3761", "atoms_Å": "Ru 0.000 0.000 0.000; O 1.380 0.972 -0.832; H 2.054 0.332 -1.097; O 0.086 -0.361 1.846; H 0.587 -1.181 1.950; O -1.384 -0.737 -1.041; H -1.084 -1.609 -1.332"}}], "notes_on_the_results": {"doubts": ["CCSD(T) is unsure, since its triples move it by 0.63 eV for e⁻ + Ru(OH)3 → Ru(OH)2 + OH⁺ + 2 e⁻.", "The triplet of Ru(OH)3⁻ lies too close to its singlet to be sure of its spin.", "The doublet of Ru(OH)2⁺ lies too close to its quartet to be sure of its spin."]}, "run_times": ["search over shapes, conformers and spins, with the learned potential OrbMol-v2, 2 runs (5 to 7 atoms): 29 to 43 s each on 4 vCPUs (Intel Xeon).", "ωB97X-D3(BJ) relaxations of a neutral species, with its vibrations, and its single points in four functionals and with spin–orbit coupling, and its ions at that structure, its Hartree–Fock orbitals and its dipole in small fields, in PySCF, 3 runs (2 to 7 atoms): 21 to 1,709 s each on 4 vCPUs (AMD EPYC).", "CCSD(T) in a quadruple-zeta basis, in PySCF, 6 runs (7 atoms): 148 to 1,026 s each on 16 vCPUs (AMD EPYC, Intel Xeon).", "search over the ions' shapes, conformers and spins, with the learned potential OrbMol-v2, 2 runs (5 to 7 atoms): 42 to 108 s each on 4 vCPUs (AMD EPYC, Intel Xeon).", "ωB97X-D3(BJ) relaxations of a cation, with its vibrations, and its single points in four functionals and with spin–orbit coupling, in PySCF, 3 runs (2 to 7 atoms): 16 to 1,311 s each on 4 vCPUs (AMD EPYC, Intel Xeon).", "ωB97X-D3(BJ) relaxations of an anion, with its vibrations, and its single points in four functionals and with spin–orbit coupling, in PySCF, 3 runs (2 to 7 atoms): 16 to 1,295 s each on 4 vCPUs (AMD EPYC, Intel Xeon).", "CCSD(T) in a quadruple-zeta basis, in PySCF, 6 runs (5 atoms): 167 to 497 s each on 8 vCPUs (AMD EPYC, Intel Xeon).", "CCSD(T) in a quadruple-zeta basis, in PySCF, 3 runs (2 atoms): 8 s each on 4 vCPUs (AMD EPYC)."]}